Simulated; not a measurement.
{"title": "Ligand exchange on a hydrogen-ended face, on Si(100)-(2×1), with one H on each dimer atom: SiBr₄ binds at Si–H and loses Br as HBr", "sort": "ligand exchange on a hydrogen-ended face", "process": "Steps of this sort occur in a precursor's half-cycle of atomic layer deposition. These molecules and this surface are one of many combinations that were calculated for comparison, and need not be a working process.", "equation": "Si–H* + SiBr₄ → Si–SiBr₃* + HBr", "notation": "A star marks what is bound to the surface.", "surface": "Si(100)-(2×1), with one H on each dimer atom", "molecules": ["SiBr₄, silicon tetrabromide", "HBr, hydrogen bromide"], "series": [{"series": "on several surfaces: SiBr₄ binds at X–H and loses Br as HBr", "what_changes": "the surface", "here": "Si(100)-(2×1), with one H on each dimer atom"}, {"series": "on Si(100)-(2×1), with one H on each dimer atom: MBr₄ binds at Si–H and loses Br as HBr", "what_changes": "the central atom M", "here": "Si"}, {"series": "on Si(100)-(2×1), with one H on each dimer atom: SiL₄ binds at Si–H and loses L as HL", "what_changes": "the ligand L", "here": "Br"}], "method": {"slab": "The slab was cut from the bulk crystal, with 7 atomic layers and an H-capped back. The lowest 2 layers and their H are held. The cell has r²SCAN+rVV10's own lattice constants. This is the flat monohydride, whereas a wafer that was last cleaned in HF is rougher and richer in H. For this record DFT relaxed all but the 32 held atoms of the slab's 80 (Si₅₆H₂₄), in a periodic cell of 10.87 by 10.87 Å at 90° (1.18 nm²) that is 27.5 Å high. Any DFT that went into making the slab beforehand, as for its lattice constants, was done in our DFT code, another plane-wave PAW code.", "dft": "Plane-wave PAW DFT in VASP 6.6.1, with a cutoff of 500 eV, a 2×2 mesh of k-points shifted from Γ by 0.5 and 0.5 of a step, Gaussian smearing of 0.01 eV and a dipole correction. Each gas is one molecule in a box, at the same cutoff. The PAW datasets are VASP's Br_GW, H_GW and Si, whose projectors are applied in real space on slabs. Structures were converged on r²SCAN+rVV10's own forces, to 0.03 eV/Å unless a doubt says otherwise, by our optimiser, in which a learned potential only chooses the next point. Each energy is then a single point from a fresh start, with its total moment held at a whole number. Where a closed shell on a slab had orbitals that polarise easily, or a narrow gap, a start with opposed moments was tried too, and a triplet if that won, if the gap was narrow or, in r²SCAN+rVV10, if one atom had filled and empty levels close together. A molecule with a small gap was tried at other total moments. Other methods began from r²SCAN+rVV10's moments, and on a slab kept an open shell's total. The lowest state is given, and that search can miss a lower one. The values in HSE06-D3(BJ), rev-vdW-DF2 and RPBE are such single points on r²SCAN+rVV10's structures, and not those methods' own minima or saddles. RPBE has no dispersion term, so can put a state that dispersion binds, as it does a large adsorbed molecule, far too high. Short launches in RPBE start each run, seed its spins, and print the charges of r²SCAN+rVV10's orbitals, which they then hold still. Their energies and forces, of which VASP can warn, aren't used.", "search": "Paths were searched with the potential PET-MAD (PET-MAD-S 1.6, learned from r²SCAN without spin), with D3(BJ) added. From 2 choices of reacting atoms it relaxed 208 poses with the bonds half made, tried to climb from 20 of them to saddles, and drove the bonds from 20 other starts, and found 10 paths, repeats included. A second learned potential made 129 further searches for saddles and relaxed 200 poses of the adsorbed gas. The path that is given began as the second potential's proposal. 4 of the lowest paths were then tried in DFT. The record gives one that runs downhill from the gas if there is one, and otherwise the lowest, preferring those without side reactions. Each saddle has a negative curvature in DFT, and was followed down on both sides. A lower path, or another reaction altogether, may exist. Any barrier between the gas and the path's start wasn't searched for in DFT.", "clusters": "A value “on a cluster” is the slab's in HSE06-D3(BJ), plus the named method's less HSE06-D3(BJ)'s on H10Br4Si5, which is cut from each structure around the reacting atoms, with H on its 8 cut bonds. A gas is its own cluster. Those runs are PySCF's, all-electron and scalar-relativistic (X2C), with density fitting and no counterpoise correction. The functionals are in x2c-TZVPPall with added diffuse functions, and the VV10 and rVV10 terms are evaluated on densities that were converged without them. Whatever the cluster leaves out, such as most of a molecule's binding by dispersion, stays the hybrid's. As a test of the cut, the change from r²SCAN+rVV10 to HSE06-D3(BJ) in the barrier differs by 0.11 eV between cluster and slab, or 6% of that value. In six other cases, ωB97M-V's values on a cluster lay a mean 0.07 eV (6%) from its values on the whole slab in our DFT code, mostly binding more, and 0.19 eV (25%) for one adsorption.", "zero_point_terms": "They are harmonic, from the vibrations of 11 atoms at and around the reacting bonds, with all the others held. Each is for r²SCAN+rVV10's own states, and needn't suit a method whose value is between others. DFT's are from central differences of 0.03 Å, which soften the turning of an X–H, so that a free H₂'s or HF's reads up to about 200i cm⁻¹. "}, "known_errors": ["This sort of step hasn't been checked against measurements. Where 17 of our saddles' energies from the gas were set against experiments, mostly for small molecules on silicon and metals, r²SCAN+rVV10 was off by 0.38 eV on average (70% of their mean size), and too low in 16. On the same structures the error was 0.30 eV (55%) in rev-vdW-DF2, 0.28 eV (51%) in RPBE. These checks, and any counts of repeated searches, are from calculations in our DFT code, another code. On our DFT code's structures for 81 cases, VASP's barriers and energies differed from that code's by a mean 0.016 eV in r²SCAN+rVV10 (1.4% of their mean size), by 0.009 eV or less in HSE06-D3(BJ) and RPBE (under 1%), and by 0.031 eV in rev-vdW-DF2 (3%). In the 38 quickest of 64 cases that were repeated whole, r²SCAN+rVV10's values differed by a median 0.013 eV (1%). But three of those searches ended with another path or site, and had values up to fourfold, or 1.5 eV, apart.", "In 97 random steps of this kind, searched with one potential, a second search with twice the tries found a path more than 0.1 eV lower, or one with no barrier, in 16, where barriers averaged 0.9 eV. Three slower ones hadn't ended, and neither search can find a mechanism that wasn't among its routes.", "In our DFT code, a finer k-mesh moved barriers and reaction energies by under 0.01 eV on average (under 1%), and by 0.17 eV at most.", "Energies are electronic ones, extrapolated to no smearing, with no zero-point, thermal or entropy terms and no spin–orbit coupling. They hold for this slab and coverage, and the slab's size wasn't varied for this case."], "reacting_bonds": {"site_and_mechanism": "at a SiH bonded to three Si, with that group's own hydrogen", "bonds_to_form": ["H79–Br82", "Si81–Si55"], "bonds_to_break": ["Si55–H79", "Si81–Br82"]}, "outcome": "One saddle was found on the path.", "values": [{"quantity": "barrier", "definition": "The energy of the saddle less that of intermediate 1.", "eV": {"r²SCAN+rVV10": 1.8, "HSE06-D3(BJ)": 1.71, "rev-vdW-DF2": 1.58, "RPBE": 2.29, "ωB97M-V on a cluster": 1.98}, "agreement": "The slab's 3 methods with dispersion span 0.22 eV, or 12% of r²SCAN+rVV10's value.", "zero_point_term_to_add_eV": {"r²SCAN+rVV10": -0.07}}, {"quantity": "saddle's energy from the gas", "definition": "The energy of the saddle less that of the reactants apart. It's negative where the saddle lies below the gas's level.", "eV": {"r²SCAN+rVV10": 1.43, "HSE06-D3(BJ)": 1.12, "rev-vdW-DF2": 1.17, "RPBE": 2.62, "ωB97M-V on a cluster": 1.43}, "agreement": "The slab's 3 methods with dispersion agree on the sign, and span 0.31 eV, or 22% of r²SCAN+rVV10's value. RPBE, without dispersion, has the same sign as r²SCAN+rVV10.", "zero_point_term_to_add_eV": {"r²SCAN+rVV10": -0.06}}, {"quantity": "reverse barrier", "definition": "The energy of the saddle less that of the path's end.", "eV": {"r²SCAN+rVV10": 1.33, "HSE06-D3(BJ)": 1.4, "rev-vdW-DF2": 1.21, "RPBE": 1.75, "ωB97M-V on a cluster": 1.5}, "agreement": "The slab's 3 methods with dispersion span 0.19 eV, or 14% of r²SCAN+rVV10's value.", "zero_point_term_to_add_eV": {"r²SCAN+rVV10": -0.03}}, {"quantity": "largest rise", "definition": "Each method's own largest rise from one state to a later one, between the reactants and the products, among the states that it calculated. In r²SCAN+rVV10 it's from intermediate 1 to the saddle.", "eV": {"r²SCAN+rVV10": 1.8, "HSE06-D3(BJ)": 1.71, "rev-vdW-DF2": 1.58, "RPBE": 2.62, "ωB97M-V on a cluster": 1.98}, "agreement": "The slab's 3 methods with dispersion span 0.22 eV, or 12% of r²SCAN+rVV10's value.", "zero_point_term_to_add_eV": {"r²SCAN+rVV10": -0.07}}, {"quantity": "adsorption energy", "definition": "The energy of intermediate 1 less that of the reactants apart. It's negative where the gas binds, before it reacts. Only places near the reacting sites were searched.", "eV": {"r²SCAN+rVV10": -0.37, "HSE06-D3(BJ)": -0.59, "rev-vdW-DF2": -0.41, "RPBE": 0.33, "ωB97M-V on a cluster": -0.54}, "agreement": "The slab's 3 methods with dispersion agree on the sign, and span 0.22 eV, or 59% of r²SCAN+rVV10's value. RPBE, without dispersion, has the opposite sign to r²SCAN+rVV10.", "zero_point_term_to_add_eV": {"r²SCAN+rVV10": 0.01}}, {"quantity": "reaction energy", "definition": "The energy of the products apart less that of the reactants apart. It's negative where the step releases energy. The surface after was relaxed from this path's end, and may not be in its lowest form.", "eV": {"r²SCAN+rVV10": 0.31, "HSE06-D3(BJ)": -0.01, "rev-vdW-DF2": 0.18, "RPBE": 0.82, "ωB97M-V on a cluster": 0.16}, "agreement": "The slab's 3 methods with dispersion lie on both sides of zero, and span 0.32 eV, or 103% of r²SCAN+rVV10's value. RPBE, without dispersion, has the same sign as r²SCAN+rVV10.", "zero_point_term_to_add_eV": {"r²SCAN+rVV10": -0.05}}, {"quantity": "reaction energy before anything leaves", "definition": "The energy of the path's end less that of the reactants apart.", "eV": {"r²SCAN+rVV10": 0.1, "HSE06-D3(BJ)": -0.28, "rev-vdW-DF2": -0.04, "RPBE": 0.87, "ωB97M-V on a cluster": -0.07}, "agreement": "The slab's 3 methods with dispersion disagree on the sign, and span 0.38 eV. RPBE, without dispersion, has the same sign as r²SCAN+rVV10. ωB97M-V on a cluster has the opposite sign to r²SCAN+rVV10.", "zero_point_term_to_add_eV": {"r²SCAN+rVV10": -0.03}}, {"quantity": "desorption energy of what leaves", "definition": "The energy of the products apart less that of the path's end. It includes the surface's relaxation afterwards, and no barrier to it was searched for.", "eV": {"r²SCAN+rVV10": 0.2, "HSE06-D3(BJ)": 0.27, "rev-vdW-DF2": 0.23, "RPBE": -0.05, "ωB97M-V on a cluster": 0.23}, "agreement": "The slab's 3 methods with dispersion agree on the sign, and span 0.07 eV, or 35% of r²SCAN+rVV10's value. RPBE, without dispersion, has the opposite sign to r²SCAN+rVV10.", "zero_point_term_to_add_eV": {"r²SCAN+rVV10": -0.03}}], "rate_constants": {"about": "log₁₀ of rates in s⁻¹ over one saddle at one site, by harmonic transition-state theory. Each takes its method's energies, and r²SCAN+rVV10's quantum vibrations of the atoms that the zero-point terms cover, with those under 50 cm⁻¹ raised to that. The spread is that of the methods with dispersion. It isn't the whole error, since tunnelling, other paths, anharmonic motion and the other atoms' entropy are left out. None is given where a barrier is too low for the theory, or from a molecule that the method binds by under 3kT. They haven't been checked against measurements, and aren't rates of growth or etching.", "tables": [{"of": "From the gas over the saddle. It's for a free site and an ideal gas at 1 Torr, and holds while adsorbed molecules mostly desorb again. None is given where they would mostly fill the site.", "rates": [{"celsius": 100, "log10_per_second": {"r²SCAN+rVV10": -18.1, "HSE06-D3(BJ)": -13.9, "rev-vdW-DF2": -14.6, "RPBE": -34.1, "ωB97M-V on a cluster": -18.1}, "spread_in_decades": 4.2}, {"celsius": 200, "log10_per_second": {"r²SCAN+rVV10": -13.9, "HSE06-D3(BJ)": -10.6, "rev-vdW-DF2": -11.2, "RPBE": -26.6, "ωB97M-V on a cluster": -13.9}, "spread_in_decades": 3.3}, {"celsius": 300, "log10_per_second": {"r²SCAN+rVV10": -11.2, "HSE06-D3(BJ)": -8.5, "rev-vdW-DF2": -8.9, "RPBE": -21.6, "ωB97M-V on a cluster": -11.2}, "spread_in_decades": 2.7}, {"celsius": 400, "log10_per_second": {"r²SCAN+rVV10": -9.2, "HSE06-D3(BJ)": -6.9, "rev-vdW-DF2": -7.3, "RPBE": -18.1, "ωB97M-V on a cluster": -9.2}, "spread_in_decades": 2.3}]}, {"of": "From intermediate 1 over the saddle. The molecule can desorb instead, so this doesn't rank gases by how readily they react.", "rates": [{"celsius": 100, "log10_per_second": {"r²SCAN+rVV10": -10.3, "HSE06-D3(BJ)": -9.1, "rev-vdW-DF2": -7.4, "RPBE": null, "ωB97M-V on a cluster": -12.7}, "spread_in_decades": 5.3}, {"celsius": 200, "log10_per_second": {"r²SCAN+rVV10": -5.3, "HSE06-D3(BJ)": -4.4, "rev-vdW-DF2": -3.0, "RPBE": null, "ωB97M-V on a cluster": -7.2}, "spread_in_decades": 4.2}, {"celsius": 300, "log10_per_second": {"r²SCAN+rVV10": -2.1, "HSE06-D3(BJ)": -1.3, "rev-vdW-DF2": -0.2, "RPBE": null, "ωB97M-V on a cluster": -3.6}, "spread_in_decades": 3.4}, {"celsius": 400, "log10_per_second": {"r²SCAN+rVV10": 0.2, "HSE06-D3(BJ)": 0.9, "rev-vdW-DF2": 1.8, "RPBE": null, "ωB97M-V on a cluster": -1.1}, "spread_in_decades": 2.9}]}, {"of": "Backwards from the path's end over the saddle. The molecule can desorb instead, so this doesn't rank gases by how readily they react.", "rates": [{"celsius": 100, "log10_per_second": {"r²SCAN+rVV10": -5.7, "HSE06-D3(BJ)": -6.7, "rev-vdW-DF2": -4.2, "RPBE": null, "ωB97M-V on a cluster": -8.0}, "spread_in_decades": 3.8}, {"celsius": 200, "log10_per_second": {"r²SCAN+rVV10": -2.1, "HSE06-D3(BJ)": -2.9, "rev-vdW-DF2": -0.8, "RPBE": null, "ωB97M-V on a cluster": -3.9}, "spread_in_decades": 3.1}, {"celsius": 300, "log10_per_second": {"r²SCAN+rVV10": 0.3, "HSE06-D3(BJ)": -0.3, "rev-vdW-DF2": 1.3, "RPBE": null, "ωB97M-V on a cluster": -1.2}, "spread_in_decades": 2.5}, {"celsius": 400, "log10_per_second": {"r²SCAN+rVV10": 2.0, "HSE06-D3(BJ)": 1.4, "rev-vdW-DF2": 2.9, "RPBE": null, "ωB97M-V on a cluster": 0.7}, "spread_in_decades": 2.2}]}]}, "notes": ["Where two minima follow each other on the path, the saddle between them wasn't located. They can differ in conformation or in bonding.", "A separate search over sites and conformers found no product of this equation alone that lies more than 0.05 eV below this path's.", "HSE06-D3(BJ)'s exact exchange is on VASP's coarser grid (PRECFOCK = Fast). "], "states": {"about": "All of these are r²SCAN+rVV10's, unless a key names another method. An atom's number is its place in the cell, and a bonded neighbour is any atom within about 1.3 times the sum of the covalent radii, which at a saddle can be a mere contact. Energies count from the surface before the step, with any arriving gas far away. An imaginary wavenumber is from DFT's curvature along a direction that the optimiser's model gave, so its size is roughly a lower limit. Stiff vibrations are the harmonic ones above 1300 cm⁻¹, of the atoms around the reacting bonds alone. A slab's gap and edges are those of the whole thin slab at its k-points, surface states and underside included, so they aren't the material's own. Those points omit Γ, so they can overstate even the slab's gap, and serve only to compare states. Where a molecule has no bound empty level, its LUMO is a state of its box. The dipole is the whole cell's, and is positive where its positive end is on top. Bader's charges are left out where their basins were doubtful, and on a slab with covalent bonds between like atoms, where their signs can mislead. Hirshfeld's are on another scale, and are usually several times smaller. ", "in_order": [{"state": "the surface before the step", "is": "a minimum", "lengths_Å": {"Si55–H79": 1.49}, "stiff_vibrations_per_cm": [2153, 2159], "bonded_neighbours_Å": {"Si55": "H79 1.49, Si47 2.35, Si42 2.36, Si54 2.41", "H79": "Si55 1.49"}, "hirshfeld_charges_e": {"Si55": 0.07, "H79": -0.07}, "gap_eV": {"r²SCAN+rVV10": 1.69, "HSE06-D3(BJ)": 2.12}, "band_edges_from_the_vacuum_eV": {"r²SCAN+rVV10": {"highest_filled": -5.25, "lowest_empty": -3.56}, "HSE06-D3(BJ)": {"highest_filled": -5.5, "lowest_empty": -3.38}}, "dipole_e_Å": 0.04}, {"state": "the arriving gas", "is": "a molecule of SiBr₄", "lengths_Å": {"Si81–Br82": 2.19}, "bonded_neighbours_Å": {"Si81": "Br85 2.19, Br83 2.19, Br84 2.19, Br82 2.19", "Br82": "Si81 2.19"}, "hirshfeld_charges_e": {"Si81": 0.27, "Br82": -0.07}, "homo_lumo_gap_eV": {"r²SCAN+rVV10": 5.37, "HSE06-D3(BJ)": 6.1}}, {"state": "the path's start", "is": "a minimum", "energy_eV": -0.36, "lengths_Å": {"H79–Br82": 3.16, "Si81–Si55": 4.54, "Si55–H79": 1.49, "Si81–Br82": 2.19}}, {"state": "intermediate 1", "is": "a minimum", "energy_eV": -0.37, "lengths_Å": {"H79–Br82": 3.12, "Si81–Si55": 4.54, "Si55–H79": 1.49, "Si81–Br82": 2.2}, "stiff_vibrations_per_cm": [2151, 2204], "bonded_neighbours_Å": {"Si55": "H79 1.49, Si47 2.35, Si42 2.35, Si54 2.40", "H79": "Si55 1.49", "Si81": "Br85 2.19, Br83 2.19, Br82 2.20, Br84 2.20", "Br82": "Si81 2.20"}, "hirshfeld_charges_e": {"Si55": 0.06, "H79": -0.09, "Si81": 0.28, "Br82": -0.01}, "gap_eV": {"r²SCAN+rVV10": 1.69, "HSE06-D3(BJ)": 2.12}, "dipole_e_Å": 0.07}, {"state": "the saddle", "is": "a saddle", "energy_eV": 1.43, "lengths_Å": {"H79–Br82": 2.12, "Si81–Si55": 2.8, "Si55–H79": 1.78, "Si81–Br82": 3.2}, "angles_deg": {"Si55–H79–Br82": 133, "Si81–Br82–H79": 27, "H79–Si55–Si81": 33, "Br82–Si81–Si55": 73}, "imaginary_wavenumber_per_cm": 422, "stiff_vibrations_per_cm": [1439, 2189], "bonded_neighbours_Å": {"Si55": "H79 1.78, Si42 2.35, Si47 2.35, Si54 2.41, Si81 2.80", "H79": "Si81 1.64, Si55 1.78", "Si81": "H79 1.64, Br85 2.19, Br84 2.19, Br83 2.22, Si55 2.80", "Br82": "none"}, "hirshfeld_charges_e": {"Si55": 0.08, "H79": -0.05, "Si81": 0.27, "Br82": -0.2}, "gap_eV": {"r²SCAN+rVV10": 1.46, "HSE06-D3(BJ)": 1.89}, "dipole_e_Å": -0.06}, {"state": "the path's end", "is": "a minimum", "energy_eV": 0.1, "lengths_Å": {"H79–Br82": 1.43, "Si81–Si55": 2.33, "Si55–H79": 5.01, "Si81–Br82": 4.9}, "stiff_vibrations_per_cm": [2169, 2515], "bonded_neighbours_Å": {"Si55": "Si81 2.33, Si47 2.37, Si42 2.37, Si54 2.40", "H79": "Br82 1.43", "Si81": "Br84 2.21, Br83 2.22, Br85 2.24, Si55 2.33", "Br82": "H79 1.43"}, "hirshfeld_charges_e": {"Si55": -0.01, "H79": 0.04, "Si81": 0.21, "Br82": -0.07}, "gap_eV": {"r²SCAN+rVV10": 1.69, "HSE06-D3(BJ)": 2.12}, "dipole_e_Å": -0.23}, {"state": "the surface after the step", "is": "a minimum", "lengths_Å": {"Si81–Si55": 2.33}, "stiff_vibrations_per_cm": [2170], "bonded_neighbours_Å": {"Si55": "Si81 2.33, Si47 2.36, Si42 2.36, Si54 2.41", "Si81": "Br84 2.21, Br85 2.22, Br83 2.22, Si55 2.33"}, "hirshfeld_charges_e": {"Si55": 0.0, "Si81": 0.21}, "gap_eV": {"r²SCAN+rVV10": 1.7, "HSE06-D3(BJ)": 2.12}, "band_edges_from_the_vacuum_eV": {"r²SCAN+rVV10": {"highest_filled": -5.57, "lowest_empty": -3.88}, "HSE06-D3(BJ)": {"highest_filled": -5.84, "lowest_empty": -3.72}}, "dipole_e_Å": -0.16}, {"state": "the leaving gas", "is": "a molecule of HBr", "lengths_Å": {"H79–Br82": 1.42}, "stiff_vibrations_per_cm": [2651], "bonded_neighbours_Å": {"H79": "Br82 1.42", "Br82": "H79 1.42"}, "hirshfeld_charges_e": {"H79": 0.08, "Br82": -0.08}, "homo_lumo_gap_eV": {"r²SCAN+rVV10": 6.77, "HSE06-D3(BJ)": 7.3}}]}, "structures": {"about": "Positions in Å of the reacting groups and the atoms that hold them, with the vacuum along +z. The slab is periodic in its plane, so two bonded atoms may be printed a cell apart. The minima and saddles are r²SCAN+rVV10's.", "the path's start": "Si42 6.87 9.43 13.70; Si47 9.59 12.16 13.74; Si54 10.36 8.66 14.94; Si55 8.65 10.36 14.93; H79 8.23 10.70 16.31; Si81 8.84 12.08 19.12; Br82 7.21 10.62 19.31; Br83 10.66 11.07 18.41; Br84 8.25 13.66 17.71; Br85 9.25 12.99 21.07", "the saddle": "Si42 6.83 9.41 13.76; Si47 9.60 12.20 13.74; Si54 10.42 8.56 14.92; Si55 8.74 10.28 14.80; H79 7.66 10.63 16.16; Si81 8.54 11.00 17.50; Br82 5.56 10.92 16.33; Br83 10.73 10.84 17.78; Br84 8.06 13.12 17.77; Br85 7.67 9.59 18.93", "the path's end": "Si42 6.86 9.42 13.76; Si47 9.60 12.16 13.74; Si54 10.42 8.60 14.90; Si55 8.73 10.31 14.92; H79 5.39 9.47 18.56; Si81 8.56 10.63 17.22; Br82 3.98 9.69 18.67; Br83 10.57 11.01 18.09; Br84 7.23 12.29 17.83; Br85 7.83 8.76 18.20"}, "run_times": ["search for the step's paths with the learned potential PET-MAD and D3(BJ) (85 atoms): 6,240 s on 16 vCPUs (AMD EPYC).", "first guesses at the step's saddles with the learned potential PET-MAD and D3(BJ) (85 atoms): 371 s on 16 vCPUs (AMD EPYC).", "searches for saddles and their ends with a learned potential, and not DFT, 3 runs (85 atoms): 5 to 313 s each on one shared H100.", "relaxations with a learned potential, and not DFT, 2 runs (83 to 85 atoms): 9 to 11 s each on one shared H100.", "checks of the proposed structures with the learned potential PET-MAD and D3(BJ), 2 runs (85 atoms): 25 to 86 s each on 8 vCPUs (AMD EPYC, Intel Xeon).", "search for the lowest product with the learned potential PET-MAD and D3(BJ) (85 atoms): 101 s on 16 vCPUs (AMD EPYC).", "single points of a molecule or a capped cluster in HSE06-D3(BJ), ωB97M-V, r²SCAN+rVV10, in a triple-zeta basis, in PySCF, 3 runs (2 to 14 atoms): 9 to 63 s each on 8 vCPUs (AMD EPYC, Intel Xeon).", "single points of a molecule or a capped cluster in HSE06-D3(BJ), ωB97M-V, r²SCAN+rVV10, in a triple-zeta basis, in PySCF, 4 runs (17 to 19 atoms): 136 to 202 s each on 16 vCPUs (AMD EPYC, Intel Xeon)."]}